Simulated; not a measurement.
{"formula": "Cr5CoIr6", "space_group": "Immm", "property": "altermagnetism and spin splitting", "method": {"name": "r²SCAN", "program": "dft", "known_error": "Its classing of a given order agreed with a second analysis for all 137 antiferromagnets in our tests, so it is as sure as the calculated order and structure."}, "notes": ["The values leave out spin–orbit coupling.", "The remaining notes are on the crystal's structure and ground state.", "r²SCAN puts the magnetic metals Cr, Fe and Co too low in energy beside many of their compounds, so one that has been made can seem unstable, most of all where that element is among its competing phases.", "r²SCAN can give a metal moments that are too large, or that the real one lacks, and can choose the wrong order.", "r²SCAN's large moments on Cr made several metals' volumes over 5% too large in our tests."], "values": {"is_altermagnet": false, "largest_spin_moment_within_a_sphere_μB": 2.63}, "structure": {"cell": {"a": 3.822, "b": 7.34, "c": 11.468}, "sites": [["Cr", "2a", 0, 0, 0], ["Cr", "4i", 0, 0, 0.3311], ["Cr", "4j", 0.5, 0, 0.1625], ["Co", "2d", 0.5, 0, 0.5], ["Ir", "4h", 0, 0.2414, 0.5], ["Ir", "8l", 0, 0.2549, 0.1651]], "relaxed_in": "r²SCAN", "starting_structure": "a calculated one from the Alexandria database"}, "ground_state": {"method": "r²SCAN", "program": "dft", "energy_above_hull_meV_per_atom": 12, "magnetic_order": "antiferromagnetic"}, "notes_on_the_results": {"notes": ["In the calculated order, spins are opposed in all of the Cr1–Cr3 pairs at 2.67 Å and in all of the Cr2–Cr3 pairs at 2.72 Å. An element's sites are numbered as they come in the structure. The real crystal's pattern can be another.", "It isn't an altermagnet, since a translation takes one spin's atoms to the other's, which makes the two spins' bands the same at every k-point. None of the orders that were searched is one."]}}